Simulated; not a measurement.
{"defect": "a dangling bond on Si, backed by three Si (a centre of the Pb family)", "passivant": "Sb in place of the Si", "place": "0.8 Å into the Si₀.₇₅Ge₀.₂₅ from interface 2, strained Si₀.₇₅Ge₀.₂₅(110) under SiO₂", "stack": "SiO₂ on strained Si₀.₇₅Ge₀.₂₅(110)", "series": ["one dangling bond's passivants (at H124, a dangling bond on Si, backed by three Si (a centre of the Pb family)) in a stack of SiO₂ on strained Si₀.₇₅Ge₀.₂₅(110), by the passivant", "Sb in place of the Si on the dangling bonds in a stack of SiO₂ on strained Si₀.₇₅Ge₀.₂₅(110)"], "model": "The clean cell has 231 atoms and is 10.9 × 11.5 Å in the plane. It repeats 19 Å of Si₀.₇₅Ge₀.₂₅ and 12 Å of amorphous SiO₂, with no vacuum. In the plane the Si₀.₇₅Ge₀.₂₅ has r²SCAN's lattice constant of Si (a = 5.444 Å). The alloy has its share of Ge in each plane, at random, but its atoms that bond to the film's anions are all Si, and so are those that bear H. Its band edges are those of a 16-atom cell, which in r²SCAN lay within 0.06 eV (about 10% of the gap) of the mean of six random 64-atom ones. The film is one small, fully bonded network of about 2.3 g/cm³, which stands in for the glass. The channel's atoms with one, two and three bonds to O number 10, 1 and 0 at interface 1, and 10, 0 and 0 at interface 2. The cell has the bonds of a model of SiO₂ on Si(110). That is one of 48 networks that were annealed by switching bonds under a model of springs, with six H atoms on chosen sorts of site. The learned potential PET-MAD relaxed the lowest, and r²SCAN chose among eight for a low energy, a clean gap, a small field in the channel and a usual density. The cell was aged until 47 anneals and pushes with PET-MAD proposed nothing that r²SCAN put 0.01 eV lower. r²SCAN then relaxed its atoms and its period. A real interface has many local structures, and this is only one.", "method": "Plane-wave PAW DFT in our DFT code, with waves that fade out about a cutoff of 510 eV and end at 561, the one k-point (¼, ¼, ¼) and 0.01 eV of Gaussian smearing. The meta-GGA r²SCAN and the screened hybrid HSE06 each relaxed all the atoms, at a fixed lattice. The learned potential PET-MAD, which knows no charge, relaxed 10 starts of the bare defect and 15 with the passivant, and proposed their forms. Rough neutral single points, and then the relaxed states' orbitals, suggested which charges could be stable with the Fermi level between about -1.6 and 2.5 eV on HSE06's scale below. No charge past ±4 was tried, nor past ±2 in a cell that differs from the clean one only by an O atom or an added H. r²SCAN relaxed the likeliest forms, and any that were built by rule, with the charge +1, 0 or −1 when bare and +2, +1 or 0 with the passivant. HSE06 relaxed the lowest of them, and further starts. Each charge's lowest state was then solved again with a free spin and a search for lower electronic states. A charge counts only if it stays at the defect, and its periodic images are removed by this study's own solution of Komsa and Pasquarello's model for layered dielectrics. The single points are only of the charges that HSE06 holds. So small a cell can't show a shallow level. A layer's band edges are calculated apart, in the same functional on a k-mesh, and lined up by the potential at its inner atoms. They are the bulk material's, and lack a thin layer's confinement, though a monolayer's are those of the lone sheet. A crystal's have r²SCAN's shift from spin–orbit coupling, which nothing else has, and a glass's lie in the tails of its bands. No energy has vibrations or temperature.", "known_errors": "Against 10 measured activation energies of H₂'s reaction with dangling bonds and of the H's loss, with zero-point terms, HSE06 was 0.35 eV off on average (16% of their size). That missed our marks, but beat predicting no change between like cases. The others' mean misses were: HISS 0.36 eV (17%), r²SCAN 0.39 eV (18%). At the Si and Ge of a channel, its barriers counted from H₂ in the gas were on average 0.33 eV too low (21%), and its energies to free an H atom 0.48 eV too high (18%). Some of the measured barriers count from H₂ dissolved in the oxide, which could move that first error by 0.1 eV (6%) either way. Those are all in Si, SiGe, SiC or SiO₂, and no other material's, passivant's or step's energy was checked. r²SCAN's anharmonic X–H stretches were on average 2.6% from 12 measured ones, some of them on free surfaces. That failed our check, as it did no better between like cases than predicting no change. Against 10 measured levels of dangling bonds at Si and SiC under SiO₂, HSE06 was 0.58 eV off on average (28% of the gap). That failed our check, as it did no better between like cases than predicting no change. On Si its +1/0 levels were on average 0.31 eV too low (28%), and its 0/−1 levels 0.13 eV too high (12%). On SiC those of a C adatom over a second-layer C, which may not be the measured centre, were 2.01 eV too high (62%). Against 46 measured levels of main-group defects in bulk crystals, placed in the middle of such stacks' channels, HSE06 gave a value for 43, and was 0.13 eV off on average (7% of the gap). That missed our marks, but beat predicting no change between like cases. Against 24 measured levels of transition metals placed likewise, HSE06 was 0.18 eV off on average (13% of the gap). That passed our check. Against 9 measured levels in insulators, which are less surely assigned, HSE06 gave a value for 7, and was 0.54 eV off on average (8% of the insulator's calculated gap), mostly too low. That missed our marks, but beat predicting no change between like cases. Against 36 measured valence offsets at insulators, HSE06 was 0.73 eV off on average (36% of their size), mostly too low. That missed our marks, but beat predicting no change between like cases. HSE06's isotropic hyperfine couplings were a median of 22% from 9 measured ones. That missed our marks, but beat predicting no change between like cases. A 4×4 k-mesh moved r²SCAN's formation energies of seven defects by up to 0.03 eV (about 1%) in a stack on Si that is 12 Å wide, and a Si vacancy's by 0.18 eV (about 5%) in one of 11 Å. The search for forms had one round unless the method says two, and it can miss a lower one, above all in a glass. After one round, a harder search put some charge over 0.1 eV lower in r²SCAN in 18 of 70 random defects, by 0.55 eV on average (19% of those formation energies) and up to 1.3. After two, a third round did so in 8 of 50 others, by 0.47 eV on average (23% of those formation energies) and up to 1.0. A state with fewer than two unpaired electrons had our DFT code's light search for lower electronic states, and its standard one lowered none of 180 such states. In 139 defects, VASP's r²SCAN levels on the same structures differed by 0.02 eV on average (0.8% of the first layer's HSE06 gap). In 73 cases drawn at random, a wider search from another seed found a passivated form over 0.1 eV lower in r²SCAN for 21, by up to 3.44 eV (74% of its binding energy). In 69 cases, VASP's r²SCAN binding energy on the same structures differed by 0.03 eV on average (0.5%).", "notes": ["Bare: At a level outside the gap of Si₀.₇₅Ge₀.₂₅, one of the two charges would in time give its carrier to those bands. It stays at the defect here, since this thin cell's gap is wider or its own atoms hold it.", "With the passivant: Other charges were tried only in r²SCAN, which gave none that HSE06 took up. This cell can't show a shallow level."], "conventions": "Edges, levels and orbitals count from each functional's own valence edge of Si₀.₇₅Ge₀.₂₅, where that layer comes nearest to the bare defect. A built-in field makes that edge vary with depth, which moves any energy that changes the charge. A binding energy is what it takes to remove the passivant, and a reaction energy is negative where passivation gives energy off. A solid element has its r²SCAN structure, a dense k-mesh, and no spin unless it's Cr, Mn, Fe, Co or Ni. An energy at an edge or at mid-gap has the Fermi level there in Si₀.₇₅Ge₀.₂₅, and each defect in its lowest held charge. Atoms keep their numbers in the clean stack, added ones follow those, and z runs across the layers. Each near atom is at its periodic image nearest the defect, so a bond may cross the cell's edge. An IAO charge is an atom's charge in our DFT code's intrinsic atomic orbitals.", "band_edges_eV": {"HSE06": {"Si₀.₇₅Ge₀.₂₅": {"valence": 0.0, "conduction": 0.9}, "amorphous SiO₂": {"valence": -3.87, "conduction": 3.61}}, "HISS": {"Si₀.₇₅Ge₀.₂₅": {"valence": 0.0, "conduction": 1.16}, "amorphous SiO₂": {"valence": -4.39, "conduction": 4.16}}, "TASK": {"Si₀.₇₅Ge₀.₂₅": {"valence": 0.0, "conduction": 0.82}, "amorphous SiO₂": {"valence": -3.63, "conduction": 4.87}}, "r²SCAN": {"Si₀.₇₅Ge₀.₂₅": {"valence": 0.0, "conduction": 0.55}, "amorphous SiO₂": {"valence": -3.26, "conduction": 3.1}}, "G₀W₀ from HSE06, in the bulk crystal, on HSE06's scale, with no like correction to the defect's levels": {"known_error": "G₀W₀'s edges aren't shown to be better than the hybrids'. It has no vertex terms or vibrations, its gap of Si is 1.41 eV, or 26% over the 1.12 measured at room temperature, and a start from r²SCAN made seven crystals' gaps 6 to 15% narrower.", "Si₀.₇₅Ge₀.₂₅": {"valence": -0.55, "conduction": 0.61}}}, "reaction_energy_at_mid-gap_eV": {"exchanging atoms with rhombohedral Sb and Si": {"HSE06": -0.73, "HISS": -0.79, "r²SCAN": -0.7}}, "effect on the gap of Si₀.₇₅Ge₀.₂₅": {"bare, it has a deep level in the gap; with the passivant, it is neutral across the gap": ["HSE06", "HISS"], "bare, it is neutral across the gap; with the passivant, it is neutral across the gap": ["r²SCAN"]}, "lowest_held_charges_as_the_Fermi_level_rises_through_that_gap": {"bare": {"HSE06": ["0", "−1"], "HISS": ["+1", "0"], "TASK": ["0", "−1"], "r²SCAN": ["0"]}, "passivated": {"HSE06": ["0"], "HISS": ["0"], "r²SCAN": ["0"]}}, "charge_transition_levels_eV": {"bare": {"+1/0": {"HSE06": -0.04, "HISS": 0.02, "TASK": -0.26, "r²SCAN": -0.23}, "0/−1": {"HSE06": 0.85, "HISS": 1.17, "TASK": 0.77, "r²SCAN": 0.62}}, "passivated": "No deep level was found."}, "agreement_of_the_functionals": {"all_give_the_reaction_with_the_elements_one_sign": true, "all_give_one_effect_on_the_gap": false}, "bare_at_mid-gap_in_HSE06": [{"charge": "0", "net_spin_moment_mu_B": 1, "atoms": [{"atom": "Si8", "bonds_angstrom": {"Si19": 2.323, "Si4": 2.329, "Si9": 2.335}, "bond_angles_degrees": [109.1, 110.1, 116.6], "iao_charge": -0.09, "iao_charge_in_the_clean_stack": 0.01}], "largest_move_of_a_host_atom_angstrom": {"within 5 Å": 0.05, "beyond": 0.05}, "hirshfeld_spins": {"Si8": 0.55}, "hyperfine_couplings_MHz": [{"atom": "Si8", "isotope": "Si-29", "isotropic": -291.6, "principal_values": [-430.7, -222.7, -221.3]}, {"atom": "Si13", "isotope": "Si-29", "isotropic": -31.0, "principal_values": [-39.4, -27.5, -26.1]}, {"atom": "Ge17", "isotope": "Ge-73", "isotropic": -17.1, "principal_values": [-21.1, -15.4, -14.9]}, {"atom": "Si19", "isotope": "Si-29", "isotropic": 11.1, "principal_values": [9.9, 10.3, 13.0]}], "localised_orbitals": [{"eV": -0.23, "spin": "up", "filling": 1.0, "share_on_the_near_atoms": 0.58, "largest_shares": {"Si8": 0.28, "Ge35": 0.04}}, {"eV": 1.17, "spin": "down", "filling": 0.0, "share_on_the_near_atoms": 0.67, "largest_shares": {"Si8": 0.34}}], "included_correction_for_periodic_images_eV": 0.0}], "passivated_in_HSE06": [{"charge": "0", "net_spin_moment_mu_B": 0, "atoms": [{"atom": "Sb232", "bonds_angstrom": {"Si4": 2.556, "Si19": 2.561, "Si9": 2.568}, "bond_angles_degrees": [97.9, 98.7, 103.4], "iao_charge": 0.07}], "new_bonds_angstrom": {"Si4–Sb232": 2.56, "Si9–Sb232": 2.57, "Si19–Sb232": 2.56}, "largest_move_of_a_host_atom_angstrom": {"within 5 Å": 0.05, "beyond": 0.04}, "included_correction_for_periodic_images_eV": 0.0, "near_atoms_angstrom": {"Sb232": [0.0, 0.0, 0.0], "Si4": [-1.55, 2.02, 0.25], "Si19": [0.99, 0.03, 2.36], "Si9": [-1.58, -2.0, 0.27], "O192": [-1.82, -0.1, -2.51], "O200": [2.64, -1.75, -0.8], "O219": [2.64, 1.76, -0.86], "O216": [-2.27, 2.16, -1.24], "O184": [-2.45, -2.21, -1.12], "O169": [0.97, -1.86, -2.82], "O196": [0.86, 2.34, -2.82], "Si144": [1.87, -2.75, -1.81], "Si152": [-2.38, 1.41, -2.67], "Si7": [-0.17, -3.85, 0.29], "Si15": [2.33, 1.92, 2.42], "Ge20": [2.38, -1.89, 2.42], "Si135": [1.91, 2.92, -1.73]}}], "charges_tried_and_not_held_with_the_passivant": {"r²SCAN": {"+2": "a hole lay in the stack's own filled states, wholly or in part", "+1": "a hole lay in the stack's own filled states, wholly or in part"}}, "run_times": ["r²SCAN relaxation in our DFT code, 4 runs (230 to 231 atoms): 51 to 167 s each on 16 vCPUs (AMD EPYC).", "search of the defect's forms with the learned potential PET-MAD, 2 runs (230 atoms): 132 to 148 s each on 16 vCPUs (AMD EPYC, Intel Xeon).", "r²SCAN single point with a search for lower states in our DFT code, 4 runs (230 to 231 atoms): 142 to 270 s each on 16 vCPUs (AMD EPYC, Intel Xeon).", "r²SCAN rough single points on the proposed forms in our DFT code, 3 runs (230 atoms): 33 to 115 s each on 16 vCPUs (AMD EPYC, AMD EPYC 9755).", "HSE06 relaxation in our DFT code (231 atoms): 279 s on 16 vCPUs (AMD EPYC).", "HSE06 single point with a search for lower states in our DFT code, 4 runs (230 to 231 atoms): 31 to 38 s each on one H200.", "HSE06 relaxation in our DFT code, 3 runs (230 atoms): 19 to 24 s each on one H200.", "HISS single point with a search for lower states in our DFT code, 4 runs (230 to 231 atoms): 48 to 65 s each on one H200.", "TASK single point with a search for lower states in our DFT code, 4 runs (230 to 231 atoms): 124 to 310 s each on 16 vCPUs (AMD EPYC, Intel Xeon).", "r²SCAN relaxation in our DFT code, 4 runs (230 atoms): 12 to 22 s each on one H100.", "r²SCAN single point with a search for lower states in our DFT code (230 atoms): 16 s on one H100.", "HSE06 relaxation in our DFT code (230 atoms): 15 s on one H100.", "HSE06 single point with a search for lower states in our DFT code (230 atoms): 44 s on one H100.", "HISS single point with a search for lower states in our DFT code (230 atoms): 49 s on one H100."]}